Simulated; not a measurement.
{"formula": "BaSrYNbO6", "space_group": "P-1", "property": "band gap under pressure", "method": {"name": "r²SCAN, from cells of slightly less and more volume with the shape and atoms relaxed, at 0 K", "program": "dft", "known_error": "In our tests of r²SCAN on nine mostly stiff crystals without moments, the gap's dE/d ln V was on average 1.0 eV from the measured one and its dE/dP 7 meV per GPa, though a soft crystal's error per GPa can be many times that."}, "notes": ["The remaining notes are on the crystal's structure and ground state.", "In a wide-gap oxide of Ti, V, Nb, Ta, Mo or W, the gap in r²SCAN is typically 0 to 15% below the measured edge of absorption, by our tests."], "caution": "Some of these results are doubtful; see the notes after them.", "structure": {"cell": {"a": 5.917, "b": 5.917, "c": 8.355, "alpha": 89.8, "beta": 89.9, "gamma": 89.63}, "sites": [["Ba", "2i", 0.0051, 0.5111, 0.2501], ["Sr", "2i", 0.5017, 0.0177, 0.2496], ["Y", "1a", 0, 0, 0], ["Y", "1h", 0.5, 0.5, 0.5], ["Nb", "1b", 0, 0, 0.5], ["Nb", "1e", 0.5, 0.5, 0], ["O", "2i", 0.0631, 0.9779, 0.7351], ["O", "2i", 0.2118, 0.2596, 0.4852], ["O", "2i", 0.2386, 0.2904, 0.0116], ["O", "2i", 0.2621, 0.7925, 0.4565], ["O", "2i", 0.2964, 0.7661, 0.0425], ["O", "2i", 0.4539, 0.5432, 0.7648]], "relaxed_in": "r²SCAN", "starting_structure": "a calculated one from the Alexandria database"}, "values": {"gap_slope_with_pressure_meV_per_GPa": 20.0, "gap_slope_with_log_volume_eV": -2.9, "least_direct_gap_slope_with_log_volume_eV": -3.01, "hydrostatic_bulk_modulus_GPa": 145}, "ground_state": {"method": "r²SCAN", "program": "dft", "energy_above_hull_meV_per_atom": 13, "band_gap_eV": 3.72, "magnetic_order": "none"}, "notes_on_the_results": {"notes": ["With 2% less and more volume (steps of 0.02 in ln V), and the shape and atoms relaxed, the pressure changes by +3.03 and −2.78 GPa, which is a bulk modulus of 145 GPa. Each 1% of volume changes a by 0.31%, b by 0.34% and c by 0.36%, and the angles too.", "The r²SCAN gap changes by +58 meV when squeezed and by −58 meV when stretched, so dE/d ln V is −2.90 eV and dE/dP is 20.0 meV per GPa.", "The least direct gap changes by +60 meV when squeezed and by −61 meV when stretched, so its dE/d ln V is −3.01 eV and its dE/dP is 20.8 meV per GPa.", "Its elastic constants didn't settle whether the structure is mechanically stable, and these results are for it with its symmetry kept."]}, "run_times": {"this_property": ["r²SCAN relaxation in a fixed cell, 11 runs (20 atoms, 150 k-points): from 19 s (1 step) to 57 s (5 steps) on 16 vCPUs (AMD EPYC), summing to 6.7 min.", "r²SCAN single point with band energies, 3 runs (20 atoms, 36 k-points, bands at 38 k-points): 10 s each on 16 vCPUs (AMD EPYC), summing to 30 s.", "Together these used 1.9 vCPU-hours."]}}